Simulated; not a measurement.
{"formula": "ZnP", "space_group": "Pbca", "property": "refractive index and optical absorption", "method": {"name": "r²SCAN by independent particles, moved to HSE06's gap, without excitons, local fields, phonons or spin–orbit coupling", "program": "dft", "known_error": "In our tests on 54 crystals with direct gaps over 1.2 eV, it missed the refractive index measured below the gap by 3% on average, while Abbe numbers were about a quarter too high, and absorption near the edge was often only half the measured."}, "notes": ["Local fields, which are strong in a molecule or a molecular ion, would lower the index most along its bonds, and can halve the birefringence.", "The onsets share the error of HSE06's gap. In our tests on 150 semiconductors to which it gave 1 to 4 eV, HSE06 missed the measured gap by 0.3 eV on average, and was up to about 1 eV too narrow in ionic ones.", "Coordinates of k are in the reciprocal axes of the conventional cell."], "caution": "Some of these results are doubtful; see the notes after them.", "values": {"refractive_index_at_long_wavelengths": 3.51, "electronic_permittivity": 12.3, "refractive_index_at_589_nm": 4.18, "refractive_index_at_589_nm_by_polarisation": {"along a": 4.42, "along b": 3.98, "along c": 4.12}, "birefringence_at_long_wavelengths": 0.297, "birefringence_at_589_nm": 0.443, "abbe_number": null, "onset_of_direct_absorption_at_1_per_μm_eV": 1.84, "onset_above_band_gap_eV": 0.42, "onset_of_direct_absorption_at_10_per_μm_eV": 2.46, "direct_absorption_at_589_nm_per_μm": 3.7, "efficiency_of_an_ideal_solar_cell_0.5_μm_thick_by_direct_absorption_percent": 18.5}, "structure": {"cell": {"a": 5.404, "b": 6.97, "c": 7.292}, "sites": [["Zn", "8c", 0.0305, 0.1186, 0.1359], ["P", "8c", 0.1309, 0.5675, 0.9052]], "relaxed_in": "r²SCAN", "starting_structure": "a calculated one, made by putting other elements into a structure from the Materials Project or the Crystallography Open Database and relaxing it with the learned potential PET-OMat"}, "ground_state": {"method": "r²SCAN", "program": "dft", "energy_above_hull_meV_per_atom": 43, "magnetic_order": "none"}, "notes_on_the_results": {"notes": ["Every transition is moved up by 0.40 eV, which makes the least direct gap 1.81 eV, as in HSE06. The band gap in HSE06 is 1.42 eV, and without phonons nothing is absorbed between the two.", "The transition across r²SCAN's least direct gap, at a point near k = (0.34, 0.2, 0.07), is weak: its Kane energy 2|p|²/m is 0.64 eV, as a mean over polarisations (0.05 along a, 0.83 along b and 1.0 along c). The first transition at that point whose mean Kane energy is 1 eV or more lies 0.49 eV higher.", "Some polarisation reaches 1 per μm at 1.82 eV, and at 2.14 eV all of them do, a spread of 0.32 eV. By axis, it is first reached at 2.14 eV along a, 1.83 eV along b and 1.82 eV along c.", "Up to 9 eV, the mean ε₂, smoothed, has a peak of 25 at 4.3 eV.", "Light of 589 nm lies above the direct gap, so the index there is the real part of a complex one, which we haven't tested and which can change fast with the wavelength. The mean index rises by 0.4466 from 656 to 486 nm, for an Abbe number of 7.1, which doesn't count, since the crystal absorbs at or near those wavelengths.", "Sunlight (AM1.5G) offers 32.2 mA/cm² above the band gap of 1.42 eV, of which a film 500 nm thick on a mirror, with no reflection at its front, absorbs 18.2 by direct transitions. With only the radiative loss of a perfect absorber with that gap, a film's efficiency would be 18.5%. With so indirect a gap a real film also absorbs with a phonon's help, as silicon does, and could be far more efficient.", "The remaining notes are on the crystal's structure and ground state.", "At its size, the gap in r²SCAN is typically 20 to 40% too narrow, by our tests, and can be under half the real one."]}, "run_times": {"this_property": ["HSE06 single point with band energies (16 atoms, 54 k-points, bands at 9 k-points): 42 s on 16 vCPUs (AMD EPYC).", "r²SCAN single point with independent-particle optics, 2 runs (16 atoms, 72 k-points): 17 s (1 k-point for the optics, 22 empty bands) and 4.7 min (56 empty bands) on 4 vCPUs (AMD EPYC).", "Together these used 31 vCPU-minutes."]}}